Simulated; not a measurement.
{"formula": "CsCu2I3", "space_group": "Cmcm", "property": "the band gap in LAK, TASK, mTASK or HLE17, semilocal stand-ins for a hybrid", "method": {"name": "a meta-GGA made for gaps, starting from the crystal as relaxed in r²SCAN+rVV10", "program": "VASP 6.6.1", "settings": {"functional": "LAK"}, "run_in": "LAK", "in_general": "Each meta-GGA is self-consistent on the ground state's structure and magnetic order, without spin–orbit coupling. Against measured gaps, our mean signed errors for s–p semiconductors and for insulators over 4.5 eV were: TASK +0.1 and −0.5 eV, mTASK +0.4 and +0.5, LAK −0.2 and −2.4, HLE17 −0.3 and −1.7, and r²SCAN −0.6 and −2.5. All were low for oxides with empty d shells, and TASK averaged −0.7 in oxides and fluorides. VASP gives the levels, and our own scripts find the band edges. Any check in GPAW calls Libxc through a wrapper of our own for LAK and HLE17, and makes some of its PAW files afresh."}, "structure": {"cell": {"a": 10.077, "b": 13.066, "c": 6.178}, "sites": [["Cs", "4c", 0, 0.1625, 0.25], ["Cu", "8e", 0.3709, 0, 0], ["I", "4c", 0, 0.63, 0.25], ["I", "8g", 0.2219, 0.8846, 0.25]], "relaxed_in": "r²SCAN+rVV10", "starting_structure": "a measured one from the Crystallography Open Database"}, "values": {"band_gap_in_LAK_in_eV": 2.54, "excess_of_the_least_direct_gap_over_the_band_gap_in_LAK_in_eV": 0}, "notes_on_the_results": {"notes": ["Band gap in LAK, by VASP, on the structure that r²SCAN+rVV10 gave: 2.54 eV, direct, at Γ.", "Band gap in r²SCAN+rVV10 itself, by our DFT code in the ground state: 2.35 eV, direct, at Γ."]}, "run_times": {"this_calculation": ["VASP, LAK ground state and band-edge search (12 atoms, 24 k-points): 8.5 min on 16 vCPUs (AMD EPYC)."]}}